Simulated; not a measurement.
{"formula": "Ba2BiInSe5", "space_group": "Cmc2_1", "property": "the band gap in the modified Becke–Johnson potential, a semilocal stand-in for a hybrid", "method": {"name": "the mBJ potential, starting from the crystal as relaxed in r²SCAN+rVV10", "program": "VASP 6.6.1", "run_in": "mBJ", "in_general": "Tran and Blaha's potential (2009) is made for gaps. It is self-consistent on the ground state's structure and magnetic order, without spin–orbit coupling. In our tests against measured gaps, it erred by 0.2 eV without bias for 29 common s–p semiconductors, where r²SCAN was 0.55 too low. mBJ averaged 0.7 too low for wide-gap insulators, 0.4 for empty d shells and 1.3 for copper(I). Open d shells can be far off. VASP gives the potential and its levels, and our own scripts find the band edges.", "caveats": ["The authors of mBJ fitted its two parameters to the measured band gaps of 23 solids, and this crystal may have been among them."]}, "structure": {"cell": {"a": 4.325, "b": 19.093, "c": 13.23}, "sites": [["Ba", "4a", 0, 0.1134, 0], ["Ba", "4a", 0, 0.129, 0.3735], ["Bi", "4a", 0, 0.2163, 0.6632], ["In", "4a", 0, 0.442, 0.2438], ["Se", "4a", 0, 0.045, 0.6322], ["Se", "4a", 0, 0.2847, 0.0177], ["Se", "4a", 0, 0.3125, 0.32], ["Se", "4a", 0, 0.3585, 0.6843], ["Se", "4a", 0, 0.4957, 0.914]], "relaxed_in": "r²SCAN+rVV10", "starting_structure": "a measured one from the Crystallography Open Database"}, "values": {"band_gap_in_mBJ_in_eV": 1.68, "excess_of_the_least_direct_gap_over_the_band_gap_in_mBJ_in_eV": 0.27}, "notes_on_the_results": {"notes": ["Band gap in mBJ, by VASP, on the structure that r²SCAN+rVV10 gave: 1.68 eV, indirect, from a point near k = (0.27, 1, 0) to Γ. The least direct gap is 1.95 eV, at Γ. Here k is in the reciprocal axes of the conventional cell.", "The potential's strength c, which follows from the cell's mean of |∇ρ|/ρ, is 1.24. Becke and Johnson's own potential has c = 1.", "Band gap in r²SCAN+rVV10 itself, by our DFT code in the ground state: 1.41 eV, indirect, from a point near k = (0.26, 1, 0) to Γ."]}, "run_times": {"this_calculation": ["VASP, mBJ ground state and band-edge search (18 atoms, 20 k-points): 20 min on 16 vCPUs (AMD EPYC)."]}}